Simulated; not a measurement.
{"formula": "OsPS", "space_group": "P2_1/c", "property": "electronic permittivity and Born charges", "method": {"name": "HSE06 perturbation theory, with the ions held, on the structure from r²SCAN", "program": "dft", "known_error": "In our tests of HSE06 on 19 crystals without moments, the electronic permittivity was typically 2% from the measured one, and at worst 35% too low."}, "notes": ["The indices and the reflectance, at normal incidence, hold well below the gap and above the vibrations, and the polarisability is by Clausius and Mossotti's relation. A single permittivity is a mean over directions, and the single index and the reflectance follow from the mean electronic permittivity. The principal indices are listed lowest first, and the birefringence is their spread.", "Tensors have x along a and y in the plane of a and b, and a Born tensor is that of the atom at its site's listed position, with a row for each direction of the field.", "The structure's stability wasn't tested in HSE06.", "The values leave out spin–orbit coupling."], "caution": "Some of these results are doubtful; see the notes after them.", "values": {"electronic_permittivity": 13.6, "refractive_index": 3.69, "principal_refractive_indices": [3.633, 3.685, 3.754], "birefringence": 0.121, "reflectance_below_the_gap": 0.329, "electronic_polarisability_Å3_per_formula_unit": 8.79, "electronic_permittivity_tensor": [[13.4, 0, 0.3], [0, 13.6, 0], [0.3, 0, 13.9]], "born_charges_e": [{"site": "Os", "mean": -4.89, "tensor": [[-5.05, -0.2, -0.16], [0.39, -4.68, -0.31], [-0.06, 0.19, -4.94]]}, {"site": "P", "mean": 3.04, "tensor": [[3.09, 0.24, 0.26], [0.29, 2.91, -0.29], [-0.18, -0.18, 3.12]]}, {"site": "S", "mean": 1.85, "tensor": [[1.96, 0.05, -0.09], [0.2, 1.78, -0.18], [0.24, -0.18, 1.82]]}]}, "structure": {"cell": {"a": 5.775, "b": 5.779, "c": 5.84, "beta": 110.77}, "sites": [["Os", "4e", 0.2267, 0.0027, 0.2078], ["P", "4e", 0.3496, 0.1229, 0.626], ["S", "4e", 0.1632, 0.6225, 0.309]], "relaxed_in": "r²SCAN", "starting_structure": "a calculated one from the Materials Project"}, "ground_state": {"method": "r²SCAN", "program": "dft", "energy_above_hull_meV_per_atom": 74, "magnetic_order": "none"}, "notes_on_the_results": {"notes": ["Where the gap without exact exchange is narrow or closed, as it is here, HSE06's electronic permittivity can be far off.", "The remaining notes are on the crystal's structure and ground state.", "The crystal lies 74 meV per atom above another structure of this formula, one from our own calculations in space group P2_1/c too but with its atoms arranged differently.", "At its size, the gap in r²SCAN is typically 20 to 40% too narrow, by our tests, and can be under half the real one."]}, "run_times": {"this_property": ["HSE06 single point (12 atoms, 48 k-points): 21 s on 16 vCPUs (Intel Xeon).", "HSE06 DFPT permittivity and Born charges with their ground state (12 atoms, 48 k-points, further k-points of its own for the field's response): 2.0 min on 16 vCPUs (Intel Xeon).", "Together these used 38 vCPU-minutes."]}}